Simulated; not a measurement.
{"formula": "Ca6Au5", "space_group": "Immm", "property": "plasma frequency and Fermi velocity", "method": {"name": "r²SCAN", "program": "The DFT code and BoltzTraP2 26.3.1", "known_error": "In our tests on 28 metals, its plasma frequencies missed the measured ones by 13% in the median and were mostly too high, most of all in the magnets Fe and FeSn, at 1.7 and 2.6 times the measured."}, "notes": ["BoltzTraP2 interpolated the bands from 2236 irreducible k-points. The sums over the Fermi surface are at 300 K, without spin–orbit coupling. The plasma frequency is Drude's, unscreened. All electrons are taken to have one mean free path λ, which isn't calculated. Correlations that make electrons heavier are left out."], "structure": {"cell": {"a": 5.094, "b": 7.21, "c": 15.279}, "sites": [["Ca", "4g", 0, 0.2464, 0], ["Ca", "8l", 0, 0.2519, 0.3324], ["Au", "2b", 0, 0.5, 0.5], ["Au", "4i", 0, 0, 0.1675], ["Au", "4j", 0.5, 0, 0.3359]], "relaxed_in": "r²SCAN", "starting_structure": "a calculated one from the Alexandria database"}, "values": {"plasma_frequency_eV": 3.88, "rms_fermi_velocity_1e5_m_per_s": 4.53, "resistivity_times_mean_free_path_1e-16_ohm_m2": 16.5, "lowest_plasma_frequency_eV": 3.24, "highest_plasma_frequency_eV": 4.7, "resistivity_times_mean_free_path_along_best_axis_1e-16_ohm_m2": 13.0, "resistivity_times_mean_free_path_along_worst_axis_1e-16_ohm_m2": 20.3}, "ground_state": {"method": "r²SCAN", "program": "dft", "energy_above_hull_meV_per_atom": 52, "magnetic_order": "none"}, "notes_on_the_results": {"notes": ["The plasma frequency is 4.70 eV along b, 3.55 along c and 3.24 along a, with a root mean square of 3.88. On their own k-mesh, these sums have 0.72 states per eV and atom at the Fermi level.", "The resistivity times λ is 13.0 × 10⁻¹⁶ Ω m² along b, 18.1 along c and 20.3 along a, with a harmonic mean of 16.5."]}, "run_times": {"this_property": ["r²SCAN single point with band energies, 10 runs (11 atoms, 160 k-points): from 10 s (bands at 50 k-points) to 55 s (bands at 1,118 k-points) on 16 vCPUs (AMD EPYC), summing to 5.3 min.", "BoltzTraP2, band interpolation and Boltzmann transport, 5 runs (11 atoms, 6 bands): from 4 s (50 irreducible k-points) to 35 s (2,236 irreducible k-points) on 4 vCPUs (AMD EPYC), summing to 59 s.", "Together these used 89 vCPU-minutes."]}}